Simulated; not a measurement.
{"formula": "Ba2CuScO4", "space_group": "P4/mmm", "property": "electric field gradients and quadrupole couplings", "method": {"name": "r²SCAN", "program": "dft", "known_error": "In our tests on 74 crystals, 83 quadrupole couplings of various elements lay typically 10% from the measured ones, and within 25% four times in five, though small ones can be far off."}, "notes": ["The gradients are for atoms at rest. Vzz is the tensor's principal value of largest size. A coupling is the size of eQVzz/h, for the isotope's tabulated quadrupole moment Q (Stone, IAEA, INDC(NDS)-0833, 2021). A site's number counts its element's sites in the structure's order.", "The remaining notes are on the crystal's structure and ground state.", "r²SCAN puts Cu's and Ag's filled d levels too high, so such a compound's gap is typically 0.8 to 1.5 eV too narrow, and can close."], "structure": {"cell": {"a": 4.132, "c": 7.957}, "sites": [["Ba", "2g", 0, 0, 0.2675], ["Cu", "1c", 0.5, 0.5, 0], ["Sc", "1d", 0.5, 0.5, 0.5], ["O", "2e", 0, 0.5, 0.5], ["O", "2h", 0.5, 0.5, 0.2244]], "relaxed_in": "r²SCAN", "starting_structure": "a calculated one from the Materials Project"}, "values": {"sites": {"Ba": {"Vzz_1e21_V_per_m2": 13.1, "asymmetry": 0.0, "isotope": "137Ba", "quadrupole_coupling_size_MHz": 74.7, "highest_NQR_line_MHz": 37.4}, "Cu": {"Vzz_1e21_V_per_m2": -10.2, "asymmetry": 0.0, "Vzz_axis": "along c (towards a neighbouring O)", "isotope": "63Cu", "quadrupole_coupling_size_MHz": 54.4, "highest_NQR_line_MHz": 27.2}, "Sc": {"Vzz_1e21_V_per_m2": 6.03, "asymmetry": 0.0, "isotope": "45Sc", "quadrupole_coupling_size_MHz": 32.1, "highest_NQR_line_MHz": 6.87}, "O1": {"Vzz_1e21_V_per_m2": -1.67, "asymmetry": 0.04, "isotope": "17O", "quadrupole_coupling_size_MHz": 1.03, "highest_NQR_line_MHz": 0.309}, "O2": {"Vzz_1e21_V_per_m2": 5.56, "asymmetry": 0.0, "isotope": "17O", "quadrupole_coupling_size_MHz": 3.44, "highest_NQR_line_MHz": 1.03}}}, "ground_state": {"method": "r²SCAN", "program": "dft", "energy_above_hull_meV_per_atom": 0, "magnetic_order": "none"}, "notes_on_the_results": {"notes": ["By Löwdin's projections, Cu's d orbitals hold 9.56 electrons, and dxy + dx²−y² − (dxz + dyz)/2 − dz² is +0.36, with z along the axis of Vzz. These counts move charge from anions to cations, so they compare only between sites with like neighbours, and to about 0.03 electron. A positive imbalance makes Vzz more positive, but uneven p orbitals, which aren't counted, often outweigh it."]}, "run_times": {"this_property": ["r²SCAN single point with electric field gradients (8 atoms, 294 k-points): 9 s on 4 vCPUs (AMD EPYC).", "r²SCAN single point (8 atoms, 294 k-points): 8 s on 4 vCPUs (AMD EPYC).", "Together these used 68 vCPU-seconds."]}}